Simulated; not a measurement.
{"formula": "NbIrGa", "space_group": "P-62m", "property": "Mössbauer parameters", "of": {"nucleus": "193Ir"}, "method": {"name": "r²SCAN", "program": "dft", "known_error": "These runs use's own PAW data, which differ from the ground state's."}, "notes": ["Spin–orbit coupling is left out, which can move the gradients at and beside Ir. In our tests it moved some heavy elements' by next to nothing, and Bi's in Bi₂Se₃ by over half."], "values": {"sites": {"Ir1": {"isomer_shift_mm_per_s": 0.01, "quadrupole_splitting_mm_per_s": 2.64, "Vzz_1e21_V_per_m2": 17.1, "asymmetry": 0, "Vzz_axis": "along c (towards a neighbouring Ir)"}, "Ir2": {"isomer_shift_mm_per_s": 0.75, "quadrupole_splitting_mm_per_s": 1.97, "Vzz_1e21_V_per_m2": 12.7, "asymmetry": 0, "Vzz_axis": "along c (towards a neighbouring Ir)"}}, "mean_isomer_shift_mm_per_s": 0.5}, "structure": {"cell": {"a": 7.431, "c": 2.911}, "sites": [["Nb", "3f", 0.3669, 0, 0], ["Ir", "1a", 0, 0, 0], ["Ir", "2d", "1/3", "2/3", 0.5], ["Ga", "3g", 0.7051, 0, 0.5]], "relaxed_in": "r²SCAN", "starting_structure": "a calculated one from the Open Quantum Materials Database"}, "ground_state": {"method": "r²SCAN", "program": "dft", "energy_above_hull_meV_per_atom": 0, "magnetic_order": "none"}, "notes_on_the_results": {"notes": ["The parameters are for atoms at rest. Velocities are for the γ ray of 73 keV. The splitting has the sign of eQVzz, for the ground level's tabulated quadrupole moment Q of +751 mb (Stone, IAEA, INDC(NDS)-0833, 2021). A site's number counts its element's sites in the structure's order.", "By Löwdin's projections in the DFT code, Ir1's d orbitals hold 7.97 electrons, and dxy + dx²−y² − (dxz + dyz)/2 − dz² is −0.04, with z along the axis of Vzz; Ir2's d orbitals hold 7.90 electrons, and dxy + dx²−y² − (dxz + dyz)/2 − dz² is +0.06, with z along the axis of Vzz. These counts move charge from anions to cations, so they compare only between sites with like neighbours, and to about 0.03 electron. A positive imbalance makes Vzz more positive, but uneven p orbitals, which aren't counted, often outweigh it.", "The isomer shift is against Ir metal, from the density at the nucleus by a straight line that is fitted to the measured shifts of 7 sites. So few sites make the known error itself unsure, and five of them are complex ions, which we calculated in salts of our own choice."]}, "run_times": {"this_property": ["r²SCAN single point with electric field gradients (9 atoms, 3,388 k-points): 2.6 min on 4 vCPUs (Intel Xeon).", "r²SCAN single point with electric field gradients on a coarser k-mesh as a check (9 atoms, 1,782 k-points): 49 s on 4 vCPUs (Intel Xeon).", "r²SCAN single point (9 atoms, 833 k-points): 29 s on 4 vCPUs (AMD EPYC).", "Together these used 16 vCPU-minutes."]}}